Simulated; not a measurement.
{"material": "A free film of α-PbO₂-type (Pbcn) TiO2 with (100) faces, 6 layers of cations thick, at its crystal's own lattice, with 1 × (H2O taken up) on each face of the cell", "series": ["A free film of α-PbO₂-type (Pbcn) TiO2 with (100) faces, 6 layers of cations thick, at its crystal's own lattice, with both faces ended alike. What changes is the ending.", "A free film of a compound in the phase α-PbO₂-type (Pbcn) with (100) faces, 6 layers of cations thick, at its crystal's own lattice, with 1 × (H2O taken up) on each face of the cell. What changes is the compound.", "A free film of α-PbO₂-type (Pbcn) TiO2 with (100) faces, 6 layers of cations thick, at its crystal's own lattice, with n × (H2O taken up) on each face of the cell. What changes is the number n."], "method": "Plane-wave PAW DFT in VASP 6.6.1, with static nuclei and a 600 eV cutoff, on a neutral periodic film of Ti12O26H4 with 14 Å of vacuum and a dipole correction. It was cut from the crystal's r²SCAN+rVV10 structure (indexed on a cell of 4.535, 5.497 and 4.885 Å at 90.0°, 90.0° and 90.0°), with a face of 4.885 × 5.497 Å at 90.0°. Energies are on a 2×2 k-mesh that is shifted off Γ. Levels are on a 4×2 one with Γ, which can miss a band's edge, and so are HSE06's energies, as differences from r²SCAN+rVV10's. One-shot HSE06 is HSE06's energy and levels on r²SCAN+rVV10's orbitals, without self-consistency. There is no vibrational energy, substrate or electrode. The learned potential PET-MAD, with an electrostatic term of ours, relaxed 620 arrangements of a face on 2 cuts of the crystal, with the inside held, and then 64 whole films. It also relaxed 1 start made from the forms that like films take at another thickness or strain, in a smaller cell or in a like compound. With steps from PET-MAD, r²SCAN+rVV10 relaxed 6 structures, and this is the lowest that keeps the phase. The others ended +0.01, +0.54, +0.55, +0.56 and +0.60 eV from it. No larger cell was searched, and no other phase unless this film or a like one fell into it. Every atom was free, with no symmetry. The other functionals' values are single points on that structure and on its crystal's. By our own marks, a film keeps its phase if at most a twentieth of its middle layers' bonds break, as few are new, and as vectors they lie within 0.35 Å of the crystal's on average. A bond that moves by over 1.2 Å counts as broken.", "known_errors": ["r²SCAN+rVV10's adsorption energies of water, with no vibrations, against 10 heats measured on oxides' powders: 39% off on average (our mark is 25%), and 10 are too large in size; the changes between them are 59% off (mark 50%), and 26 of 33 go the right way. This missed our marks.", "r²SCAN+rVV10's adsorption energies of water and ammonia, with no vibrations, against 6 from thermal desorption off single faces of TiO2 and MgO: 24% off on average (our mark is 25%), and 5 are too large in size; the changes between them are 40% off (mark 50%), and 6 of 6 go the right way. This met our marks.", "r²SCAN+rVV10's surface energies with water, against 7 measured on powders: 62% off on average (our mark is 25%), and 0 are too large in size; the changes between them are 92% off (mark 50%), and 13 of 17 go the right way. This missed our marks.", "The crystals' ionisation energies in HSE06, one-shot or self-consistent, against 9 from photoemission on oxides and GaN: 7% off on average (our mark is 10%), and 3 are too large in size; the changes between them are 71% off (mark 50%), and 24 of 27 go the right way. This missed our marks.", "A search with twice the effort, from another seed, found a lower form, by over 0.02 J/m², in 3 of 34 films with an ending or moved ions that keep their phase. The largest gain was 0.09 J/m², or 8% of their mean surface energy.", "The records give the forms so found, but a film with no such start may have missed as much.", "With hydrogen on the faces, the levels depend on which of several nearly tied arrangements is lowest. In 33 of our first 94 watered films with several forms, those within 0.1 eV of each other differed by over 0.5 eV in the vacuum's step, and by up to 1.9 eV, or 30% of an ionisation energy.", "In PBEsol, Quantum ESPRESSO's energies for each area differ from VASP's by 1.1% on average, in 82 of our bare films.", "On average over the 83 of our bare TiO2 films that had both, one-shot HSE06 differs from self-consistent HSE06 by 1.2% in the energy for each area, -0.04 eV (-0.4%) in the ionisation energy and +0.40 eV (+10.1%) in the gap.", "All these functionals put the anatase, brookite and α-PbO₂-type crystals under rutile, but calorimetry has the first two 27 and 7 meV per cation over it (Ranade et al., 2002), so comparisons of TiO2's phases are biased against rutile."], "doubts": ["It was cut through a plane of cations, which left at least one face grooved or stepped, with its outer plane only partly filled. Its layers here are equal groups of cations in order of their heights as cut, and one may span two planes."], "thickness_at_the_crystal's_density_nm": 1.36, "r²SCAN+rVV10_phase": "Of the 42 bonds that its middle has as cut, it has broken 0, and it has made 0 new. As vectors they lie 0.02 Å from the crystal's. The coordination there is 5.6. So it keeps its phase.", "energies": {"about": "The film's energy over that of its crystal and the gases, for the area of its two faces, so it's their mean. The cell takes up 2 H2O, as free molecules at 0 K.", "surface_energy_J_per_m2": {"r²SCAN+rVV10": 0.581, "r²SCAN": 0.405, "PBEsol": 0.34, "LDA": 0.393, "one-shot HSE06": 0.282, "spread_as_percent_of_the_main_value": 51}, "the_compound's_usual_phase": "rutile (P4₂/mnm)", "the_film's_energy_over_that_phase's_crystal_and_the_gases_meV_per_cation": {"r²SCAN+rVV10": 135.6, "r²SCAN": 93.7, "PBEsol": 71.9, "LDA": 81.5, "one-shot HSE06": 70.0}, "its_own_crystal's_part_of_that_meV_per_cation": {"r²SCAN+rVV10": -26.6, "r²SCAN": -19.5, "PBEsol": -23.0, "LDA": -28.2, "one-shot HSE06": -8.7}, "coverage": "3.72 × (H2O taken up) per nm²", "energy_of_the_change_from_the_bare_film_eV": {"for": "each (H2O taken up)", "r²SCAN+rVV10": -1.918, "r²SCAN": -1.798, "PBEsol": -1.608, "LDA": -1.875, "one-shot HSE06": -1.677, "methods_agree_on_the_sign": "yes"}}, "r²SCAN+rVV10_stress": {"about": "The film's stress beyond its crystal's, as the mean of its two faces. It's positive where a face would shrink, and x is along the cell's first axis.", "surface_stress_N_per_m": {"xx": -1.88, "yy": -1.94, "xy": -0.21}}, "levels_eV": {"the_top's_vacuum_over_the_bottom's": {"r²SCAN+rVV10": 0.01, "r²SCAN": 0.01, "PBEsol": 0.01, "LDA": 0.01}, "about_the_edges": "Against the vacuum beside each face. The film's own edges are its last filled and first empty levels, wherever in the film they lie. The crystal's edges are those of the bulk, placed by the mean potential at the middle layers' cations, so they leave out surface states and confinement.", "the_film's_own_edges": {"r²SCAN+rVV10": {"top": {"ionisation_energy": 7.03, "electron_affinity": 3.82}, "bottom": {"ionisation_energy": 7.02, "electron_affinity": 3.81}, "gap": 3.21}, "one-shot HSE06": {"top": {"ionisation_energy": 7.73, "electron_affinity": 2.94}, "bottom": {"ionisation_energy": 7.72, "electron_affinity": 2.93}, "gap": 4.79}}, "the_crystal's_edges": {"r²SCAN+rVV10": {"top": {"ionisation_energy": 6.97, "electron_affinity": 3.92}, "bottom": {"ionisation_energy": 6.96, "electron_affinity": 3.91}, "gap": 3.05}, "one-shot HSE06": {"top": {"ionisation_energy": 7.64, "electron_affinity": 3.04}, "bottom": {"ionisation_energy": 7.63, "electron_affinity": 3.03}, "gap": 4.59}}, "change_in_the_crystal's_ionisation_energy_from_the_bare_film_as_the_faces'_mean": {"r²SCAN+rVV10": -1.2, "one-shot HSE06": -1.2, "methods_agree_on_the_sign": "yes"}}, "r²SCAN+rVV10_structure": {"about": "Coordinations are Hoppe's effective ones, with their weighted bond lengths. An anion's charge is Bader's, with its hydrogens'. A face's anions are those down to 1.2 Å under its outer layer of cations.", "space_group_within_0.05_A": "P-1", "its_cut_leaves_two_like_faces": true, "the_crystal": {"coordination": 5.6, "bond_A": 1.941, "bader_charge_e": 2.35, "anions": ["8 O on 3 cations at 1.97 Å, -1.18 e"]}, "layers_of_cations_from_the_top": {"coordination": [4.8, 5.5, 5.6, 5.6, 5.5, 4.8], "bond_A": [1.883, 1.935, 1.941, 1.941, 1.935, 1.883], "bader_charge_e": [2.31, 2.35, 2.35, 2.35, 2.35, 2.31]}, "each_face's_anions_and_any_foreign_ones_inside": {"top": ["2 O on 2 cations at 1.82 Å, -1.10 e", "1 O on 3 cations at 1.95 Å, -1.18 e", "1 OH on 1 cation at 1.81 Å, -0.57 e", "1 OH on 2 cations at 2.01 Å, -0.60 e"], "bottom": ["2 O on 2 cations at 1.82 Å, -1.10 e", "1 O on 3 cations at 1.94 Å, -1.18 e", "1 OH on 1 cation at 1.81 Å, -0.57 e", "1 OH on 2 cations at 2.01 Å, -0.60 e"]}, "cell_A": [[4.885, 0.0, 0.0], [0.0, 5.497, 0.0], [0.0, 0.0, 31.8]], "fractional_positions": {"H": "0.0854 0.8741 0.7795; 0.6914 0.2507 0.6815; 0.3082 0.7493 0.3184; 0.9136 0.1246 0.2205", "O": "0.2345 0.8357 0.7609; 0.5993 0.8704 0.6843; 0.1018 0.1221 0.6824; 0.0775 0.6097 0.6754; 0.5759 0.3905 0.6753; 0.4179 0.6219 0.6102; 0.9164 0.3814 0.6098; 0.4206 0.1176 0.6042; 0.9211 0.8830 0.6042; 0.5811 0.8828 0.5386; 0.0812 0.1177 0.5386; 0.5803 0.3826 0.5327; 0.0804 0.6172 0.5327; 0.9191 0.3830 0.4673; 0.4192 0.6177 0.4673; 0.9183 0.8825 0.4614; 0.4184 0.1175 0.4614; 0.0784 0.1170 0.3958; 0.5789 0.8826 0.3957; 0.0833 0.6187 0.3902; 0.5817 0.3783 0.3898; 0.4237 0.6095 0.3246; 0.9222 0.3904 0.3246; 0.8979 0.8778 0.3176; 0.4002 0.1295 0.3157; 0.7656 0.1644 0.2392", "Ti": "0.2536 0.8546 0.7041; 0.7486 0.6747 0.6433; 0.2438 0.3251 0.6420; 0.2479 0.8248 0.5713; 0.7488 0.1731 0.5710; 0.7496 0.6753 0.5000; 0.2499 0.3250 0.4999; 0.2508 0.8271 0.4289; 0.7517 0.1754 0.4286; 0.7557 0.6748 0.3580; 0.2510 0.3254 0.3567; 0.7461 0.1453 0.2959"}}, "notes_on_the_results": {"doubts": ["It lies on another cut of the crystal than the one that breaks the fewest bonds, on which it ended higher or left its phase. Like films may lie on either cut, and a difference between them can be mainly due to that.", "The bare film that its change counts from lies on another cut of the crystal, so that change includes rearranging the film from one cut to the other."]}, "run_times": ["a crystal's r²SCAN+rVV10 relaxation in VASP, with steps from PET-MAD (12 atoms): 394 s on 16 vCPUs (AMD EPYC).", "a search of the faces with the learned potential PET-MAD, 6 runs (36 to 42 atoms): 148 to 235 s each on 16 vCPUs (AMD EPYC, Intel Xeon).", "a film's r²SCAN+rVV10 relaxation in VASP, with steps from PET-MAD, 7 runs (36 to 42 atoms): 662 to 1,471 s each on 16 vCPUs (AMD EPYC, Intel Xeon).", "relaxations with the learned potential PET-MAD, 3 runs (42 atoms): 18 to 26 s each on 8 vCPUs (AMD EPYC, Intel Xeon).", "a film's single points in VASP, in r²SCAN+rVV10, r²SCAN, PBEsol and the LDA, with Bader's charges by critic2, 2 runs (36 to 42 atoms): 712 to 952 s each on 16 vCPUs (AMD EPYC).", "a film's one-shot HSE06 single point in VASP, after one in r²SCAN+rVV10, 2 runs (36 to 42 atoms): 697 to 1,075 s each on 16 vCPUs (Intel Xeon).", "a crystal's single points in VASP, in r²SCAN+rVV10, r²SCAN, PBEsol and the LDA, with Bader's charges by critic2, 2 runs (6 to 12 atoms): 170 to 208 s each on 8 vCPUs (AMD EPYC).", "a crystal's one-shot HSE06 single point in VASP, after one in r²SCAN+rVV10, 2 runs (6 to 12 atoms): 259 to 351 s each on 8 vCPUs (AMD EPYC).", "a crystal's single points in VASP, in r²SCAN+rVV10, r²SCAN, PBEsol and the LDA, with Bader's charges by critic2 (12 atoms): 270 s on 16 vCPUs (AMD EPYC).", "a crystal's one-shot HSE06 single point in VASP, after one in r²SCAN+rVV10 (12 atoms): 201 s on 16 vCPUs (Intel Xeon).", "a crystal's r²SCAN+rVV10 relaxation in VASP, with steps from PET-MAD (6 atoms): 218 s on 8 vCPUs (AMD EPYC).", "a molecule's r²SCAN+rVV10 relaxation in VASP, and its single points in the other functionals (3 atoms): 457 s on 16 vCPUs (AMD EPYC)."]}